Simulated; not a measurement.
{"material": "Y₅Si₃ on AlGaN₂(0001)", "family": "contacts to nitride semiconductors", "design": {"semiconductor": "AlGaN2", "face": "(0001)", "contact": "Y5Si3"}, "name": "Y₅Si₃ on AlGaN₂(0001)", "semiconductor": "AlGaN2", "semiconductor_face": "(0001)", "contact": "Y5Si3", "contact_structure": "Mn₅Si₃ type", "contact_space_group": "P6_3/mcm", "spin": "none, so any magnetic order is left out", "terminating_element": null, "segregated_element": null, "method": "Periodic cells of alternating semiconductor and contact, each with two interfaces and its own orientation of the contact, which takes the strain. The learned potential PET-MAD chose each cell's endings and arrangement. Our DFT code then relaxed all but the semiconductor's middle in r²SCAN (PAW, 480 eV). A barrier joins r²SCAN's Fermi level to the bulk's HSE06 band edges through the electrostatic potential in that middle, with spin–orbit coupling in the valence edge. It is the named face's, and the interface energy is the mean of that face's and the opposite one's. The interface energy is against the bulk semiconductor and the strained contact, whose strain energy is the learned potential's, at the chemical potentials given, which are in the middle of any range that is left free, and against the pure element for any added atoms. That with no reservoir has each cell at the potentials that favour it least, of those that the two crystals allow with the difference between the two mixed elements held as given. A relaxation has settled once its forces are under 0.12 eV/Å and the next step promises under 0.03 eV, or once they are under 0.35 eV/Å and two steps have gained under 0.03 eV.", "check_against_measurements": {"summary": "This method failed its comparison with measurements on such contacts. Against published electron barriers of 13 contacts on GaN and AlN, it was 1.16 eV off (root mean square), though studies of n-type and p-type layers differ by more than that among themselves. Within one study, the difference between two contacts was 1.00 eV off, which is worse than the 0.42 eV of predicting none. AlGaN₂, BN, most compounds and interface energies are unchecked. That comparison came before the search was made to favour stoichiometric faces, and a rerun of most of its cases was still worse than predicting none. The calculated gaps of GaN and AlN are 3.15 and 5.61 eV, against a measured 3.43 (Liu et al., MRS Proceedings) and 6.02 (Physical Review B 82, 075208, 2010). So these values are this method's, and aren't known to be a real contact's.", "properties": {}}, "notes": ["across this face the ordered alloy is a stack of pure planes, and each face is tried with only three of its four endings, so which parent compound's layer the contact meets, and a surplus of up to a plane, needn't be a preference", "on this polar face the barrier is rough, as the potential's slope in the semiconductor's middle is followed in a straight line to the face", "every interface is clean and at 0 K; the search lets the outer 3 to 4 Å of each crystal mix, which for a reactive metal can take up most or all of the contact, as that may be only 11 Å thick", "the search is short and can miss the lowest arrangement, and the barriers have no image lowering or band bending", "the k-mesh is shifted to leave out the zone's centre, so states at a band's very edge aren't sampled; a negative barrier means that the Fermi level lies in the band, and its size is rough", "VASP supplied the band edges' small steps from the k-mesh to the true extrema, and the spin–orbit shift", "the two mixed elements' chemical potentials differ as the energies of formation of AlN and GaN do, or as nearly as the contact allows", "in choosing the cells, any more or less N than a stoichiometric face has was priced at whichever end of the semiconductor's range of chemical potentials favours it least", "AlGaN₂ is an ordered crystal, which stands for the alloy with equal parts", "the search could add or remove outer atoms, so the element that meets the contact needn't be the one that usually ends this face"], "caution": "Some of these results are doubtful; see the notes after them.", "electron_barrier_eV": 0.61, "hole_barrier_eV": 3.57, "hse06_band_gap_eV": 4.18, "interface_energy_J_per_m2": 0.08, "interface_energy_with_no_reservoir_J_per_m2": 1.0, "values_are": "means over the cells", "cells_without_a_result": 0, "barrier_standard_error_eV": 0.27, "barrier_standard_error_is": "from the 0.27 eV by which such a contact's cells usually scatter", "chemical_potentials_against_the_elements_eV": {"Al": -2.6, "Ga": -0.65, "N": -0.65, "Y": -0.65, "Si": -1.08}, "cells": [{"contact_face": "(0001)", "contact_strains_percent": [-1.6, -1.6], "area_angstrom2": 60.0, "formula": "Al28Ga27N63Si14Y26", "electron_barrier_eV": 0.61, "hole_barrier_eV": 3.57, "interface_energy_J_per_m2": 0.08, "rough_electron_barrier_at_the_opposite_face_eV": 1.76, "depth_of_the_deepest_atom_whose_bonding_differs_from_the_bulks_angstrom": 5.1, "k_mesh": [4, 4, 1], "largest_force_eV_per_angstrom": 0.107, "relaxation_settled": true, "thickest_mixed_layer_angstrom": 2.0, "contact_atoms": 40, "contact_atoms_over_3.6_angstrom_from_the_semiconductors": 22, "structure_from_the_learned_potential": {"lattice_angstrom": [[-1.573, 8.172, 0.0], [-6.291, -5.448, 0.0], [-1.117, 0.968, 38.198]], "species": ["Y", "Y", "Si", "Si", "Si", "Y", "Y", "Y", "Y", "N", "N", "N", "N", "N", "N", "N", "Y", "Ga", "Ga", "Ga", "Ga", "Ga", "Ga", "N", "N", "N", "N", "N", "N", "N", "Al", "Al", "Al", "Al", "Al", "Al", "Al", "N", "N", "N", "N", "N", "N", "N", "Ga", "Ga", "Ga", "Ga", "Ga", "Ga", "Ga", "N", "N", "N", "N", "N", "N", "N", "Al", "Al", "Al", "Al", "Al", "Al", "Al", "N", "N", "N", "N", "N", "N", "N", "Ga", "Ga", "Ga", "Ga", "Ga", "Ga", "Ga", "N", "N", "N", "N", "N", "N", "N", "Al", "Al", "Al", "Al", "Al", "Al", "Al", "N", "N", "N", "N", "N", "N", "N", "Ga", "Ga", "Ga", "Ga", "Ga", "Ga", "Ga", "Al", "Al", "N", "Al", "N", "N", "N", "N", "Al", "N", "Al", "Al", "Al", "N", "Y", "Si", "N", "N", "N", "N", "Si", "Y", "N", "N", "Y", "Y", "N", "Y", "Y", "Si", "Y", "Si", "Si", "Y", "Y", "Y", "Y", "Y", "Si", "Y", "Y", "Si", "Si", "Y", "Y", "Y", "Si", "Y", "Y", "Si", "Si"], "cartesian_positions_angstrom": [[-6.255, -1.735, -15.254], [-1.473, -0.844, -15.052], [-1.746, 1.873, -13.908], [-3.764, -2.379, -13.892], [-6.919, 0.707, -13.871], [-3.155, 4.325, -12.751], [-4.095, 0.681, -12.724], [-6.641, 3.293, -12.564], [-6.28, -1.802, -11.93], [-4.743, 2.725, -10.943], [-3.139, 5.136, -10.702], [-3.413, 0.155, -10.699], [-7.606, 2.874, -10.651], [-4.767, -2.671, -10.484], [-1.492, 2.733, -10.475], [-6.328, -0.081, -10.46], [-1.578, -0.912, -10.242], [-3.158, 1.914, -9.976], [-4.784, 4.49, -9.966], [-6.216, 1.762, -9.94], [-4.707, -0.862, -9.739], [-1.622, 4.516, -9.729], [-6.261, -3.656, -9.721], [-4.726, 4.523, -7.973], [-3.156, 1.833, -7.976], [-6.27, 1.813, -7.958], [-1.574, -0.909, -7.912], [-4.701, -0.907, -7.835], [-1.586, 4.55, -7.826], [-6.294, -3.645, -7.822], [-4.716, 2.724, -7.343], [-3.115, 0.015, -7.32], [-3.174, 5.468, -7.316], [-1.577, 8.137, -7.316], [-6.285, 0.012, -7.3], [-1.593, 2.719, -7.3], [-4.704, -2.738, -7.3], [-4.712, -2.727, -5.423], [-6.292, 0.006, -5.422], [-3.142, 0.015, -5.432], [-4.719, 2.725, -5.452], [0.008, -0.011, -5.428], [-1.581, 2.72, -5.422], [-3.162, 5.447, -5.429], [-6.291, -3.638, -4.763], [-1.58, 4.543, -4.762], [-4.713, -0.904, -4.762], [-6.286, 1.819, -4.754], [-1.574, -0.907, -4.763], [-3.152, 1.82, -4.752], [-4.719, 4.534, -4.752], [-6.291, -3.632, -2.798], [-1.573, 4.54, -2.798], [-4.718, -0.908, -2.798], [-6.291, 1.816, -2.798], [-1.573, -0.908, -2.798], [-3.145, 1.816, -2.798], [-4.718, 4.54, -2.798], [-4.718, -2.724, -2.226], [-6.291, 0.0, -2.226], [-3.145, 0.0, -2.226], [-4.718, 2.724, -2.226], [0.0, 0.0, -2.226], [-1.573, 2.724, -2.226], [-3.145, 5.448, -2.226], [-4.718, -2.724, -0.334], [-6.291, 0.0, -0.334], [-3.145, 0.0, -0.334], [-4.718, 2.724, -0.334], [0.0, 0.0, -0.334], [-1.573, 2.724, -0.334], [-3.145, 5.448, -0.334], [-6.291, -3.632, 0.334], [-1.573, 4.54, 0.334], [-4.718, -0.908, 0.334], [-6.291, 1.816, 0.334], [-1.573, -0.908, 0.334], [-3.145, 1.816, 0.334], [-4.718, 4.54, 0.334], [-6.291, -3.632, 2.3], [-1.573, 4.54, 2.3], [-4.718, -0.908, 2.3], [-6.291, 1.816, 2.3], [-1.573, -0.908, 2.3], [-3.145, 1.816, 2.3], [-4.718, 4.54, 2.3], [-4.718, -2.724, 2.872], [-6.291, 0.0, 2.872], [-3.145, 0.0, 2.872], [-4.718, 2.724, 2.872], [0.0, 0.0, 2.872], [-1.573, 2.724, 2.872], [-3.145, 5.448, 2.872], [-4.677, -2.72, 4.772], [-6.31, 0.034, 4.744], [-3.134, -0.012, 4.747], [-4.751, 2.754, 4.82], [-0.001, -0.016, 4.794], [-1.554, 2.707, 5.0], [-3.182, 5.447, 4.775], [-6.153, -3.681, 5.411], [-1.595, 4.635, 5.355], [-4.747, -0.91, 5.467], [-6.308, 1.818, 5.454], [-1.573, -0.922, 5.418], [-3.234, 1.771, 5.345], [-4.712, 4.566, 5.539], [-1.538, 2.694, 7.189], [-3.42, -0.25, 7.483], [-1.515, 4.523, 7.379], [-6.07, -0.188, 7.57], [-3.141, 1.715, 7.432], [-4.675, 4.515, 7.552], [-6.222, -3.643, 7.476], [-6.36, 1.733, 7.521], [-4.757, 2.659, 8.059], [-1.663, -0.966, 7.411], [-0.131, -0.019, 8.063], [-3.043, 5.422, 8.167], [-4.661, -2.887, 8.362], [-4.716, -0.806, 8.816], [-2.696, 1.359, 9.897], [-1.296, -1.122, 10.85], [-4.679, 2.345, 9.881], [-4.419, -3.04, 10.211], [-0.436, 0.118, 9.917], [-2.7, 5.524, 10.043], [-4.477, -1.347, 10.517], [-6.415, 1.079, 10.43], [-2.983, -0.616, 11.054], [-5.836, -0.995, 11.485], [-4.196, 4.038, 11.196], [-6.166, -3.644, 11.504], [-2.2, 2.477, 11.762], [-1.275, 4.392, 12.855], [-2.774, 0.52, 13.056], [-3.317, 5.907, 14.6], [-7.328, 2.407, 14.496], [-5.141, 0.532, 14.873], [-1.036, 2.128, 14.898], [-4.631, -2.414, 14.876], [-3.945, 3.132, 15.094], [-2.569, -0.004, 16.354], [-7.403, -0.67, 16.324], [-4.278, 5.071, 18.158], [-4.847, -1.203, 17.912], [-6.143, -3.769, 17.952], [-5.418, 1.745, 18.009], [-2.688, 2.673, 17.896], [-2.002, 7.028, 18.095], [-2.689, 0.176, 19.645], [-7.314, -0.866, 19.604], [-3.825, 3.068, 21.384], [-1.038, 2.091, 21.153], [-4.604, -2.378, 21.39], [-7.377, 2.375, 21.28], [-5.168, 0.515, 21.148], [-3.31, 5.904, 21.068]]}, "structure_relaxed_in_r2scan": {"lattice_angstrom": [[-1.573, 8.172, 0.0], [-6.291, -5.448, 0.0], [-1.199, 0.984, 38.087]], "species": ["Y", "Y", "Si", "Si", "Si", "Y", "Y", "Y", "Y", "N", "N", "N", "N", "N", "N", "N", "Y", "Ga", "Ga", "Ga", "Ga", "Ga", "Ga", "N", "N", "N", "N", "N", "N", "N", "Al", "Al", "Al", "Al", "Al", "Al", "Al", "N", "N", "N", "N", "N", "N", "N", "Ga", "Ga", "Ga", "Ga", "Ga", "Ga", "Ga", "N", "N", "N", "N", "N", "N", "N", "Al", "Al", "Al", "Al", "Al", "Al", "Al", "N", "N", "N", "N", "N", "N", "N", "Ga", "Ga", "Ga", "Ga", "Ga", "Ga", "Ga", "N", "N", "N", "N", "N", "N", "N", "Al", "Al", "Al", "Al", "Al", "Al", "Al", "N", "N", "N", "N", "N", "N", "N", "Ga", "Ga", "Ga", "Ga", "Ga", "Ga", "Ga", "Al", "Al", "N", "Al", "N", "N", "N", "N", "Al", "N", "Al", "Al", "Al", "N", "Y", "Si", "N", "N", "N", "N", "Si", "Y", "N", "N", "Y", "Y", "N", "Y", "Y", "Si", "Y", "Si", "Si", "Y", "Y", "Y", "Y", "Y", "Si", "Y", "Y", "Si", "Si", "Y", "Y", "Y", "Si", "Y", "Y", "Si", "Si"], "cartesian_positions_angstrom": [[-6.318, -1.814, -15.244], [-1.517, -1.032, -15.069], [-1.779, 1.776, -13.858], [-3.827, -2.505, -13.844], [-6.926, 0.614, -13.847], [-3.268, 4.146, -12.604], [-4.111, 0.569, -12.735], [-6.829, 3.234, -12.726], [-6.283, -1.826, -11.938], [-4.708, 2.739, -10.902], [-3.148, 5.137, -10.642], [-3.415, 0.151, -10.677], [-7.591, 2.88, -10.68], [-4.767, -2.656, -10.434], [-1.499, 2.736, -10.455], [-6.323, -0.073, -10.45], [-1.569, -0.909, -10.292], [-3.154, 1.902, -9.972], [-4.804, 4.493, -9.946], [-6.198, 1.778, -9.983], [-4.712, -0.857, -9.722], [-1.611, 4.524, -9.718], [-6.256, -3.664, -9.729], [-4.73, 4.521, -7.94], [-3.157, 1.832, -7.952], [-6.269, 1.817, -7.957], [-1.572, -0.908, -7.921], [-4.704, -0.903, -7.807], [-1.581, 4.55, -7.804], [-6.298, -3.646, -7.812], [-4.719, 2.721, -7.34], [-3.112, 0.015, -7.326], [-3.174, 5.469, -7.326], [-1.574, 8.136, -7.33], [-6.284, 0.021, -7.303], [-1.594, 2.718, -7.303], [-4.708, -2.737, -7.302], [-4.714, -2.728, -5.41], [-6.291, 0.007, -5.41], [-3.137, 0.012, -5.423], [-4.718, 2.723, -5.436], [0.008, -0.014, -5.425], [-1.579, 2.72, -5.41], [-3.16, 5.448, -5.422], [-6.292, -3.641, -4.769], [-1.579, 4.544, -4.77], [-4.712, -0.904, -4.77], [-6.286, 1.818, -4.758], [-1.572, -0.908, -4.768], [-3.15, 1.818, -4.758], [-4.719, 4.534, -4.759], [-6.291, -3.632, -2.798], [-1.573, 4.54, -2.798], [-4.718, -0.908, -2.798], [-6.291, 1.816, -2.798], [-1.573, -0.908, -2.798], [-3.145, 1.816, -2.798], [-4.718, 4.54, -2.798], [-4.718, -2.724, -2.226], [-6.291, 0.0, -2.226], [-3.145, 0.0, -2.226], [-4.718, 2.724, -2.226], [0.0, 0.0, -2.226], [-1.573, 2.724, -2.226], [-3.145, 5.448, -2.226], [-4.718, -2.724, -0.334], [-6.291, 0.0, -0.334], [-3.145, 0.0, -0.334], [-4.718, 2.724, -0.334], [0.0, 0.0, -0.334], [-1.573, 2.724, -0.334], [-3.145, 5.448, -0.334], [-6.291, -3.632, 0.334], [-1.573, 4.54, 0.334], [-4.718, -0.908, 0.334], [-6.291, 1.816, 0.334], [-1.573, -0.908, 0.334], [-3.145, 1.816, 0.334], [-4.718, 4.54, 0.334], [-6.291, -3.632, 2.3], [-1.573, 4.54, 2.3], [-4.718, -0.908, 2.3], [-6.291, 1.816, 2.3], [-1.573, -0.908, 2.3], [-3.145, 1.816, 2.3], [-4.718, 4.54, 2.3], [-4.718, -2.724, 2.872], [-6.291, 0.0, 2.872], [-3.145, 0.0, 2.872], [-4.718, 2.724, 2.872], [0.0, 0.0, 2.872], [-1.573, 2.724, 2.872], [-3.145, 5.448, 2.872], [-4.702, -2.714, 4.769], [-6.33, 0.023, 4.74], [-3.112, 0.017, 4.75], [-4.72, 2.732, 4.81], [-0.0, 0.01, 4.778], [-1.552, 2.711, 4.79], [-3.16, 5.421, 4.769], [-6.25, -3.623, 5.462], [-1.59, 4.524, 5.41], [-4.736, -0.882, 5.427], [-6.311, 1.828, 5.431], [-1.553, -0.941, 5.394], [-3.131, 1.829, 5.443], [-4.726, 4.556, 5.507], [-1.422, 2.734, 8.089], [-3.374, -0.206, 7.471], [-1.484, 4.502, 7.382], [-6.093, -0.137, 7.583], [-3.172, 1.703, 7.453], [-4.671, 4.51, 7.504], [-6.182, -3.661, 7.428], [-6.374, 1.744, 7.458], [-4.782, 2.66, 8.026], [-1.664, -0.995, 7.372], [-0.149, -0.025, 8.036], [-3.044, 5.389, 8.143], [-4.652, -2.917, 8.314], [-4.7, -0.802, 8.735], [-2.959, 1.361, 10.01], [-1.426, -1.192, 10.796], [-4.842, 2.416, 9.858], [-4.527, -3.027, 10.161], [-0.479, -0.017, 9.896], [-2.829, 5.464, 10.02], [-4.589, -1.339, 10.457], [-6.524, 1.196, 10.588], [-3.08, -0.708, 11.072], [-5.969, -0.958, 11.385], [-4.314, 4.09, 11.216], [-6.388, -3.592, 11.222], [-2.547, 2.452, 11.965], [-1.339, 4.269, 12.87], [-2.946, 0.382, 13.082], [-3.425, 5.797, 14.458], [-7.442, 2.302, 14.376], [-5.273, 0.395, 14.91], [-1.135, 2.011, 14.894], [-4.738, -2.532, 14.914], [-4.021, 2.991, 14.914], [-2.604, -0.16, 16.319], [-7.624, -0.75, 16.284], [-4.417, 4.928, 18.125], [-4.976, -1.308, 17.805], [-6.29, -3.895, 17.898], [-5.551, 1.61, 17.874], [-2.815, 2.544, 17.836], [-2.155, 6.882, 18.174], [-2.867, 0.085, 19.576], [-7.385, -1.009, 19.534], [-3.923, 2.946, 21.299], [-1.17, 1.962, 21.156], [-4.75, -2.483, 21.316], [-7.506, 2.263, 21.15], [-5.285, 0.406, 21.146], [-3.431, 5.794, 20.974]]}}], "notes_on_the_results": {"notes": ["in cell 1 one or more of the contact's atoms have at least four N neighbours, as in their nitride, which the mixed layer's thickness can miss; the barrier is that of this reacted interface", "in cell 1 the two interfaces together hold much more N than the semiconductor's formula gives, as the search could add and remove atoms; a real contact with less N to draw on could have another barrier", "in its cell the two crystals have mixed, so the interface isn't abrupt: the barrier there is that of the mixed layer found, and not of the contact's own crystal and face, and the interface energy includes the heat of that reaction, as far as this thin cell and short search let it go", "the search could add or remove atoms at the chemical potentials given, as if from a reservoir, and the interface energy includes what that gained; had the two crystals been their only source, with pure elements left over or the alloy's proportions shifted, the same cells would give 1.00 J/m², or less if those elements reacted in turn"]}, "run_times": ["structure search with the learned potential PET-MAD (158 atoms): 731 s on 16 vCPUs (AMD EPYC).", "r²SCAN relaxation in our DFT code (158 atoms): 299 s on 16 vCPUs (AMD EPYC).", "r²SCAN single point in our DFT code (158 atoms): 480 s on 16 vCPUs (AMD EPYC)."]}